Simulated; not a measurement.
{"material": "amorphous SiO₂/largely crystalline HfO₂ with an oxide layer of 75% Sr and 25% Sn", "family": "dipole layers between amorphous silica and largely crystalline hafnia", "design": {"dopant": "Sr", "codopant": "Sn", "share": 25}, "added_cations_1e14_per_cm2": {"Sn": 1.81, "Sr": 5.44}, "method": "Learned potentials made this structure. NEP89 quenched the two films, and PET-MAD relaxed them, and then, with every mass set to 25 u, melted the middle of the stack at 5000 K, held it at 3200 K for 4.5 ps, cooled it to 1400 K in 9 ps and then to 100 K, and relaxed it. r²SCAN at 500 eV (PAW, Γ point, dipole correction) then relaxed it for up to 12 steps, towards 0.12 eV/Å. Atoms tagged 0 stayed where the potentials put them, and those tagged 2 moved as one body. The undoped stacks' and crystalline oxides' values were calculated beforehand in the DFT code, with the same PAW files. A threshold shift is the vacuum step of a blank, which is the same stack with a layer of HfO₂, less this stack's.", "check_against_measurements": "This method missed its check: for six elements, differences between mean shifts were 0.32 V off, where 0.25 was allowed and predicting no change gives 0.44. That supports a large change's direction, and not its size. The other quantities are unchecked. No measured shift was compared for Sn. Measured with Sr alone, in other stacks: the most negative of five caps of unknown dose (Kirsch et al., Applied Physics Letters, 2008), whose shifts were 0.25 to 0.6 V in size (Sivasubramani et al., VLSI Symposium 2007).", "limits": "There is no silicon channel, gate metal or fixed charge, and the layer was put at the interface by hand. The potentials have no explicit long-range electrostatics. PET-MAD's energies favour large dipoles more than r²SCAN's do, so it probably exaggerates differences between layers. The slab's free faces can set its gap. The melt's height is fixed by an assumed volume for each oxide, which the added thickness mostly repeats.", "note": "This is one small glass. Its step scatters from glass to glass by 0.6 to 1.2 V, depending on the layer, so only the mean of many is a prediction. A state's shares are as the DFT code divides it among the atoms, and another division would give other shares.", "zero_of_the_shifts": "The blank only adds HfO₂ to HfO₂, which should shift nothing, yet its vacuum step lies 0.26 ± 0.05 V from that of the stack with no layer, for an unknown cause. So the zero of these shifts is unsure by about that much, and those from the blank were mostly more negative than the measured ones.", "threshold_shift_of_all_cells_V": {"mean": -0.89, "standard_error": 0.088, "cells": 121, "mean_from_the_stack_with_no_layer": -0.623}, "r2SCAN": {"vacuum_step_hafnia_less_silica_eV": -0.46, "slab_gap_eV": 3.383, "highest_filled_state_shares": {"Si": 0.0, "O": 0.95, "Hf": 0.05, "Sn": 0.0, "Sr": 0.0}, "lowest_empty_state_shares": {"Si": 0.06, "O": 0.56, "Hf": 0.01, "Sn": 0.33, "Sr": 0.04}, "threshold_shift_V": -1.942, "largest_force_left_eV_per_angstrom": 0.09, "dopants": {"Sn": {"effective_coordination_number": 4.76, "oxygen_bond_angstrom": 2.017, "share_of_its_oxygens_on_Si": 0.5, "share_of_its_oxygens_on_Hf": 0.38}, "Sr": {"effective_coordination_number": 4.97, "oxygen_bond_angstrom": 2.486, "share_of_its_oxygens_on_Si": 0.42, "share_of_its_oxygens_on_Hf": 0.65}}, "Si_O_Si_bridges": 41, "oxygens_on_one_Si": 13, "O_O_bonds": 0}, "structure_from_the_learned_potentials": {"cell_angstrom": [10.5, 10.5, 29.0], "elements": "Si O O O O O Si Si Si O O Si O O O O Si O Si O O Si Si O O O Si O O Si O O Si Si O Si O Si O O Si Si Si O O O O O Si O O O O O O O O O Si O O O Si O Si O Si O O O Si O Hf Hf Hf O O O O O O O O O O O O Hf Hf Hf O O Hf Hf Hf O Hf Hf O Hf Hf O O O O O Hf O O O Hf Hf O Hf O O O Hf O Hf O O O O O O O O Hf O O O O O O Hf Hf Hf O Hf O O O O O O Sn Sn O O Sr O Sr Sr Sr O O O Sr O Sr O", "tags": "111000101110100101011000000101000111100011001001010100101011011010010101222211222112211111121122212121211122111121112212211112222212212122211122111111111111111111", "positions_angstrom": [[4.037, 10.219, 11.531], [8.894, 5.386, 9.798], [3.991, 0.313, 13.056], [1.648, 9.165, 5.537], [3.771, 7.743, 5.16], [7.476, 1.032, 5.8], [10.366, 1.508, 11.49], [8.667, 5.42, 8.214], [9.326, 4.212, 14.536], [0.502, 0.969, 12.891], [2.623, 9.673, 11.046], [5.131, 8.196, 5.946], [5.491, 0.945, 15.246], [7.151, 5.95, 8.094], [3.136, 3.356, 7.103], [0.469, 0.431, 15.571], [9.757, 3.975, 6.191], [3.488, 7.352, 9.83], [4.71, 3.02, 7.075], [4.414, 0.968, 10.516], [1.901, 4.223, 9.336], [0.182, 9.459, 6.153], [2.316, 7.725, 5.856], [6.136, 0.165, 7.823], [9.752, 8.157, 5.816], [8.655, 4.036, 7.38], [6.038, 0.501, 6.263], [8.69, 0.748, 14.267], [9.465, 2.635, 5.386], [1.595, 4.143, 10.943], [4.958, 1.707, 6.137], [1.26, 6.576, 5.437], [10.224, 6.617, 6.001], [10.265, 1.187, 14.359], [4.462, 2.814, 13.709], [5.386, 2.161, 10.078], [9.785, 5.283, 13.374], [5.891, 5.716, 7.105], [1.317, 1.88, 8.404], [0.708, 3.971, 6.908], [7.217, 0.253, 8.989], [4.316, 3.789, 12.387], [0.189, 0.71, 8.563], [9.818, 6.382, 7.573], [5.234, 9.11, 11.529], [0.458, 9.828, 7.729], [9.933, 0.17, 5.438], [6.892, 1.498, 9.921], [9.016, 1.282, 6.154], [0.376, 3.033, 11.182], [6.062, 6.858, 5.931], [6.424, 1.353, 12.839], [9.345, 1.273, 7.774], [4.539, 5.926, 7.996], [10.315, 2.837, 14.59], [2.402, 7.455, 7.466], [7.53, 9.508, 12.684], [9.585, 5.311, 5.263], [7.844, 0.591, 12.888], [2.884, 3.495, 11.715], [4.741, 8.423, 7.517], [0.042, 0.551, 10.163], [6.293, 8.357, 12.566], [5.104, 2.772, 8.619], [5.074, 1.283, 13.768], [5.697, 9.625, 5.44], [1.774, 3.389, 7.973], [1.434, 5.656, 11.453], [5.662, 4.224, 6.505], [5.429, 3.35, 11.2], [3.788, 7.325, 8.273], [8.16, 9.601, 9.299], [4.447, 4.542, 23.401], [7.947, 9.794, 23.419], [6.197, 1.878, 22.304], [7.947, 0.762, 22.026], [2.83, 2.252, 20.154], [8.802, 10.082, 18.836], [6.198, 8.5, 23.788], [4.448, 3.289, 21.816], [7.95, 8.544, 21.833], [9.637, 4.918, 15.96], [1.357, 7.746, 17.815], [6.195, 5.689, 23.833], [6.194, 0.443, 23.84], [2.716, 7.544, 13.064], [6.329, 4.523, 19.741], [2.961, 6.367, 17.402], [4.465, 8.715, 19.791], [1.446, 9.129, 16.282], [6.075, 9.685, 19.296], [4.447, 0.762, 22.019], [8.95, 5.802, 17.574], [9.8, 1.177, 18.306], [4.446, 9.796, 23.416], [0.946, 0.763, 22.019], [0.947, 4.543, 23.406], [5.908, 6.053, 18.529], [4.449, 8.542, 21.832], [4.585, 3.244, 19.643], [7.945, 4.542, 23.404], [0.81, 10.161, 18.248], [2.697, 0.446, 23.837], [6.202, 2.066, 20.174], [4.059, 5.09, 18.797], [2.646, 7.363, 20.167], [2.698, 7.132, 22.313], [9.693, 3.25, 23.779], [7.162, 5.065, 17.257], [4.341, 5.535, 16.097], [3.94, 6.51, 14.334], [1.084, 8.588, 19.64], [9.7, 8.502, 23.789], [7.824, 8.658, 19.653], [7.713, 7.369, 18.084], [9.777, 7.679, 20.088], [7.947, 6.017, 22.021], [9.696, 1.88, 22.308], [4.592, 7.628, 18.084], [9.698, 7.133, 22.314], [2.699, 5.691, 23.834], [2.88, 9.947, 19.699], [9.62, 2.048, 20.105], [0.365, 7.975, 15.045], [3.029, 10.387, 16.758], [2.698, 3.25, 23.771], [0.942, 3.29, 21.822], [9.698, 0.445, 23.84], [2.697, 1.879, 22.302], [7.946, 3.29, 21.819], [1.54, 5.08, 17.499], [9.697, 5.69, 23.834], [0.948, 6.015, 22.02], [3.066, 7.835, 15.804], [0.947, 8.541, 21.832], [7.878, 3.201, 19.659], [0.947, 9.797, 23.415], [6.198, 7.133, 22.312], [6.196, 3.248, 23.773], [2.623, 1.015, 18.376], [4.196, 2.293, 17.918], [9.207, 4.738, 19.163], [4.448, 6.015, 22.015], [2.697, 8.503, 23.786], [8.756, 1.398, 11.779], [2.134, 5.436, 14.442], [0.78, 6.675, 13.6], [2.147, 7.733, 11.196], [5.522, 7.982, 13.97], [6.13, 7.246, 20.215], [7.578, 4.783, 11.911], [8.19, 2.311, 17.848], [5.126, 9.314, 16.216], [8.915, 7.755, 10.548], [1.96, 3.471, 15.843], [7.033, 7.113, 11.892], [1.057, 2.219, 17.921], [7.817, 3.801, 14.235], [6.371, 3.076, 16.094], [4.735, 5.239, 12.889], [1.057, 4.124, 19.601], [0.306, 7.903, 11.962]]}, "structure_after_r2SCAN": {"cell_angstrom": [10.5, 10.5, 29.0], "elements": "Si O O O O O Si Si Si O O Si O O O O Si O Si O O Si Si O O O Si O O Si O O Si Si O Si O Si O O Si Si Si O O O O O Si O O O O O O O O O Si O O O Si O Si O Si O O O Si O Hf Hf Hf O O O O O O O O O O O O Hf Hf Hf O O Hf Hf Hf O Hf Hf O Hf Hf O O O O O Hf O O O Hf Hf O Hf O O O Hf O Hf O O O O O O O O Hf O O O O O O Hf Hf Hf O Hf O O O O O O Sn Sn O O Sr O Sr Sr Sr O O O Sr O Sr O", "tags": "111000101110100101011000000101000111100011001001010100101011011010010101222211222112211111121122212121211122111121112212211112222212212122211122111111111111111111", "positions_angstrom": [[4.229, 10.32, 11.54], [8.935, 5.369, 9.782], [4.28, 0.354, 13.09], [1.648, 9.165, 5.537], [3.771, 7.743, 5.16], [7.476, 1.032, 5.8], [10.55, 1.561, 11.492], [8.667, 5.42, 8.214], [9.705, 4.322, 14.406], [0.656, 0.93, 12.88], [2.807, 9.797, 11.045], [5.131, 8.196, 5.946], [5.804, 1.182, 15.158], [7.151, 5.95, 8.094], [3.136, 3.356, 7.103], [0.598, 0.592, 15.674], [9.757, 3.975, 6.191], [3.561, 7.422, 9.828], [4.71, 3.02, 7.075], [4.519, 1.116, 10.581], [1.911, 4.294, 9.27], [0.182, 9.459, 6.153], [2.316, 7.725, 5.856], [6.136, 0.165, 7.823], [9.752, 8.157, 5.816], [8.655, 4.036, 7.38], [6.038, 0.501, 6.263], [8.87, 0.939, 14.269], [9.465, 2.635, 5.386], [1.705, 4.288, 10.886], [4.958, 1.707, 6.137], [1.26, 6.576, 5.437], [10.224, 6.617, 6.001], [10.474, 1.292, 14.352], [4.547, 2.936, 13.552], [5.522, 2.237, 10.062], [10.014, 5.438, 13.238], [5.891, 5.716, 7.105], [1.317, 1.88, 8.404], [0.708, 3.971, 6.908], [7.224, 0.213, 8.987], [4.505, 3.949, 12.256], [0.189, 0.71, 8.563], [9.818, 6.382, 7.573], [5.464, 9.26, 11.392], [0.458, 9.828, 7.729], [9.933, 0.17, 5.438], [6.993, 1.512, 9.865], [9.016, 1.282, 6.154], [0.606, 3.07, 11.2], [6.062, 6.858, 5.931], [6.623, 1.593, 12.759], [9.345, 1.273, 7.774], [4.539, 5.926, 7.996], [10.659, 2.93, 14.421], [2.402, 7.455, 7.466], [7.687, 9.72, 12.699], [9.585, 5.311, 5.263], [8.023, 0.796, 12.876], [3.075, 3.748, 11.572], [4.741, 8.423, 7.517], [0.119, 0.558, 10.171], [6.547, 8.521, 12.421], [5.104, 2.772, 8.619], [5.288, 1.478, 13.706], [5.697, 9.625, 5.44], [1.774, 3.389, 7.973], [1.493, 5.824, 11.296], [5.662, 4.224, 6.505], [5.624, 3.483, 11.102], [3.788, 7.325, 8.273], [8.208, 9.58, 9.24], [5.241, 4.681, 23.218], [8.741, 9.934, 23.236], [6.991, 2.017, 22.121], [8.741, 0.902, 21.844], [3.575, 2.384, 19.96], [9.505, 10.182, 18.446], [6.993, 8.639, 23.605], [5.242, 3.428, 21.633], [8.745, 8.683, 21.65], [10.284, 5.02, 15.743], [1.992, 7.909, 17.725], [6.989, 5.829, 23.65], [6.988, 0.583, 23.657], [2.91, 7.747, 13.016], [7.091, 4.62, 19.507], [3.584, 6.49, 17.368], [5.271, 8.83, 19.593], [1.93, 9.256, 16.232], [6.86, 9.836, 19.184], [5.241, 0.901, 21.836], [9.741, 5.958, 17.395], [10.508, 1.277, 17.94], [5.241, 9.936, 23.233], [1.741, 0.902, 21.836], [1.741, 4.683, 23.223], [6.712, 6.198, 18.362], [5.243, 8.681, 21.649], [5.352, 3.366, 19.479], [8.74, 4.681, 23.221], [1.538, 10.329, 18.194], [3.491, 0.585, 23.654], [6.971, 2.194, 20.001], [4.817, 5.198, 18.567], [3.436, 7.492, 19.954], [3.493, 7.271, 22.13], [10.488, 3.389, 23.596], [7.894, 5.272, 17.014], [4.5, 5.503, 15.834], [4.173, 6.63, 14.184], [1.867, 8.765, 19.528], [10.494, 8.642, 23.606], [8.618, 8.82, 19.462], [8.508, 7.48, 17.962], [10.554, 7.874, 19.944], [8.742, 6.157, 21.838], [10.49, 2.02, 22.125], [5.36, 7.742, 17.834], [10.493, 7.272, 22.131], [3.493, 5.83, 23.651], [3.719, 10.076, 19.425], [10.388, 2.137, 19.846], [0.698, 8.073, 15.115], [3.482, 10.566, 16.45], [3.492, 3.39, 23.588], [1.736, 3.429, 21.639], [10.492, 0.585, 23.658], [3.491, 2.018, 22.119], [8.741, 3.43, 21.636], [2.014, 5.348, 17.423], [10.491, 5.83, 23.651], [1.743, 6.154, 21.837], [3.526, 7.947, 15.708], [1.742, 8.68, 21.649], [8.66, 3.283, 19.479], [1.741, 9.936, 23.232], [6.992, 7.272, 22.129], [6.99, 3.387, 23.59], [3.361, 1.173, 18.164], [4.998, 2.353, 17.78], [9.902, 4.868, 18.974], [5.242, 6.154, 21.832], [3.491, 8.642, 23.603], [8.943, 1.577, 11.77], [2.378, 5.565, 14.159], [0.96, 6.838, 13.586], [2.268, 7.886, 11.191], [5.775, 8.063, 13.79], [6.914, 7.381, 20.034], [7.698, 4.951, 11.958], [8.889, 2.455, 17.634], [5.565, 9.431, 15.913], [9.23, 7.753, 10.37], [2.401, 3.75, 15.665], [7.336, 7.328, 11.722], [1.8, 2.362, 17.675], [8.18, 3.918, 14.212], [6.963, 3.083, 16.147], [5.021, 5.377, 12.738], [1.713, 4.132, 19.419], [0.451, 8.084, 11.986]]}, "run_times": ["melt and quench of 2 cells with the learned potential PET-MAD, 64 runs (162 atoms): 2,131 to 4,715 s each on 4 vCPUs (AMD EPYC, Intel Xeon).", "r²SCAN relaxation, 127 runs (162 atoms): 116 to 2,075 s each on 16 vCPUs (AMD EPYC, Intel Xeon).", "HSE06 single point, 3 runs (162 atoms): 518 to 958 s each on 16 vCPUs (AMD EPYC)."]}